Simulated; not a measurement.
{"formula": "Mg5Pt2", "space_group": "Ibam", "property": "Bader charges", "method": {"name": "r²SCAN, with Bader's analysis of the density", "program": "our DFT code", "known_error": "In our tests on over 100 crystals, our DFT code's and VASP's mean charges of an element differed by 0.01 e in the median, and by about 0.3 e at most, in perchlorates, where our DFT code's match a calculation with all the electrons."}, "notes": ["A Bader charge is not an oxidation state: in a salt it's usually smaller, and in an alloy it also counts how the atoms share the space.", "Our own script averages the atoms' charges, and gives any maximum of the density on a bond between two like atoms of a non-metal or metalloid to those atoms.", "Electrons between the atoms, as in an electride, count as an atom's unless the density has a maximum there.", "The values leave out spin–orbit coupling."], "caution": "The crystal's structure or ground state is in some doubt; see the notes after the results.", "structure": {"cell": {"a": 6.728, "b": 13.094, "c": 5.771}, "sites": [["Mg", "4a", 0, 0, 0.25], ["Mg", "8g", 0, 0.2336, 0.25], ["Mg", "8j", 0.1528, 0.4179, 0], ["Pt", "8j", 0.2377, 0.623, 0]], "relaxed_in": "r²SCAN", "starting_structure": "a calculated one from the Alexandria database"}, "values": {"mean_charges_e": {"Mg": 1.52, "Pt": -3.79}, "mean_basin_volumes_Å3": {"Mg": 6.7, "Pt": 46.9}}, "ground_state": {"method": "r²SCAN", "program": "our DFT code", "energy_above_hull_meV_per_atom": 11, "magnetic_order": "none"}, "notes_on_the_results": {"notes": ["The remaining notes are on the crystal's structure and ground state.", "Another structure of this formula, one built by analogy with a form of Mg₅Pd₂, in space group P6_3/mmc, lies 7 meV per atom below the crystal."]}, "run_times": {"this_property": ["Our DFT code, r²SCAN single point with Bader charges (14 atoms, 360 k-points): 13 s on 16 vCPUs (AMD EPYC)."]}}